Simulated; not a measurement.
{"formula": "Tl2Sn2S5", "space_group": "C2/c", "property": "infrared spectrum", "method": {"name": "r²SCAN+rVV10, from the harmonic vibrations at Γ and the Born charges, with the response to a field in r²SCAN", "program": "dft", "known_error": "In our tests of r²SCAN on 200 measured infrared and Raman lines of 41 crystals, half of the frequencies were within 1.6% and nine in ten within 7%, soft ones worst, but no intensity was compared with a measurement."}, "notes": ["By symmetry, the optical modes are 13Ag + 14Bg, seen in Raman spectra alone; and 12Au + 12Bu, seen in infrared spectra alone.", "Only a few kinds of bond are examined in naming a mode's motion, so it may also stretch others.", "The lines are at their harmonic, transverse frequencies. Stability away from Γ wasn't calculated. Intensities are areas, averaged over directions and for a mole of the formula as it's written. A relative one has the largest as 100, and is null where symmetry forbids the line. Brackets give the direction of the field that is absorbed. Only the main shares of the kinetic energy are given.", "The values leave out spin–orbit coupling.", "The remaining notes are on the crystal's structure and ground state.", "The gap in r²SCAN+rVV10 is typically 20 to 30% too narrow, by our tests."], "structure": {"cell": {"a": 11.127, "b": 7.659, "c": 11.554, "beta": 108.38}, "sites": [["Tl", "8f", 0.2205, 0.3263, 0.317], ["Sn", "8f", 0.0934, 0.1577, 0.941], ["S", "4e", 0, 0.674, 0.25], ["S", "8f", 0.0128, 0.1398, 0.1155], ["S", "8f", 0.1962, 0.4515, 0.0396]], "relaxed_in": "r²SCAN+rVV10", "starting_structure": "a measured one from the Crystallography Open Database"}, "values": {"infrared_active_lines": 24, "strongest_line_cm-1": 219, "its_intensity_km_per_mol": 615, "total_intensity_km_per_mol": 3602, "highest_polar_longitudinal_frequency_cm-1": 350, "lines": [{"frequency_cm-1": 30, "symmetry": "Bg", "relative_intensity": null, "raman_active": true, "kinetic_energy": "Tl 95%"}, {"frequency_cm-1": 33, "symmetry": "Ag", "relative_intensity": null, "raman_active": true, "kinetic_energy": "Tl 100%"}, {"frequency_cm-1": 35, "symmetry": "Bu (⊥ b)", "relative_intensity": 1, "raman_active": false, "kinetic_energy": "Tl 76%"}, {"frequency_cm-1": 35, "symmetry": "Au (∥ b)", "relative_intensity": 1, "raman_active": false, "kinetic_energy": "Tl 81%"}, {"frequency_cm-1": 38, "symmetry": "Ag", "relative_intensity": null, "raman_active": true, "kinetic_energy": "Tl 96%"}, {"frequency_cm-1": 40, "symmetry": "Bg", "relative_intensity": null, "raman_active": true, "kinetic_energy": "Tl 92%"}, {"frequency_cm-1": 41, "symmetry": "Au (∥ b)", "relative_intensity": 0, "raman_active": false, "kinetic_energy": "Tl 93%"}, {"frequency_cm-1": 48, "symmetry": "Ag", "relative_intensity": null, "raman_active": true, "kinetic_energy": "Tl 97%"}, {"frequency_cm-1": 50, "symmetry": "Bg", "relative_intensity": null, "raman_active": true, "kinetic_energy": "Tl 84%"}, {"frequency_cm-1": 50, "symmetry": "Bu (⊥ b)", "relative_intensity": 10, "raman_active": false, "kinetic_energy": "Tl 46%, Sn 32%, S 22%"}, {"frequency_cm-1": 56, "symmetry": "Au (∥ b)", "relative_intensity": 7, "raman_active": false, "kinetic_energy": "Tl 48%, Sn 27%, S 26%"}, {"frequency_cm-1": 61, "symmetry": "Au (∥ b)", "relative_intensity": 3, "raman_active": false, "kinetic_energy": "Sn 58%, Tl 22%, S 21%"}, {"frequency_cm-1": 65, "symmetry": "Bu (⊥ b)", "relative_intensity": 3, "raman_active": false, "kinetic_energy": "Sn 55%, S 26%, Tl 20%"}, {"frequency_cm-1": 68, "symmetry": "Bu (⊥ b)", "relative_intensity": 6, "raman_active": false, "kinetic_energy": "Tl 54%, Sn 31%, S 15%"}, {"frequency_cm-1": 74, "symmetry": "Bg", "relative_intensity": null, "raman_active": true, "kinetic_energy": "Sn 67%, S 31%"}, {"frequency_cm-1": 79, "symmetry": "Ag", "relative_intensity": null, "raman_active": true, "kinetic_energy": "Sn 73%, S 26%"}, {"frequency_cm-1": 95, "symmetry": "Bg", "relative_intensity": null, "raman_active": true, "kinetic_energy": "S 69%, Sn 19%"}, {"frequency_cm-1": 99, "symmetry": "Ag", "relative_intensity": null, "raman_active": true, "kinetic_energy": "S 83%"}, {"frequency_cm-1": 102, "symmetry": "Bg", "relative_intensity": null, "raman_active": true, "kinetic_energy": "Sn 63%, S 34%"}, {"frequency_cm-1": 103, "symmetry": "Bu (⊥ b)", "relative_intensity": 3, "raman_active": false, "kinetic_energy": "S 91%"}, {"frequency_cm-1": 106, "symmetry": "Au (∥ b)", "relative_intensity": 0, "raman_active": false, "kinetic_energy": "Sn 67%, S 30%"}, {"frequency_cm-1": 109, "symmetry": "Bg", "relative_intensity": null, "raman_active": true, "kinetic_energy": "S 71%, Sn 18%"}, {"frequency_cm-1": 127, "symmetry": "Ag", "relative_intensity": null, "raman_active": true, "kinetic_energy": "Sn 60%, S 38%"}, {"frequency_cm-1": 134, "symmetry": "Bu (⊥ b)", "relative_intensity": 57, "raman_active": false, "kinetic_energy": "S 87%"}, {"frequency_cm-1": 140, "symmetry": "Au (∥ b)", "relative_intensity": 5, "raman_active": false, "kinetic_energy": "S 87%"}, {"frequency_cm-1": 143, "symmetry": "Ag", "relative_intensity": null, "raman_active": true, "kinetic_energy": "S 81%, Sn 18%"}, {"frequency_cm-1": 151, "symmetry": "Bu (⊥ b)", "relative_intensity": 74, "raman_active": false, "kinetic_energy": "S 87%"}, {"frequency_cm-1": 154, "symmetry": "Bg", "relative_intensity": null, "raman_active": true, "kinetic_energy": "Sn 59%, S 39%"}, {"frequency_cm-1": 161, "symmetry": "Bg", "relative_intensity": null, "raman_active": true, "kinetic_energy": "S 79%, Sn 21%"}, {"frequency_cm-1": 162, "symmetry": "Ag", "relative_intensity": null, "raman_active": true, "kinetic_energy": "Sn 81%, S 18%"}, {"frequency_cm-1": 177, "symmetry": "Au (∥ b)", "relative_intensity": 37, "raman_active": false, "kinetic_energy": "S 92%"}, {"frequency_cm-1": 194, "symmetry": "Bg", "relative_intensity": null, "raman_active": true, "kinetic_energy": "S 96%", "motion": "stretches Sn–S"}, {"frequency_cm-1": 204, "symmetry": "Bu (⊥ b)", "relative_intensity": 52, "raman_active": false, "kinetic_energy": "S 83%, Sn 17%", "motion": "stretches Sn–S"}, {"frequency_cm-1": 219, "symmetry": "Au (∥ b)", "relative_intensity": 100, "raman_active": false, "kinetic_energy": "S 78%, Sn 22%", "motion": "stretches Sn–S"}, {"frequency_cm-1": 222, "symmetry": "Ag", "relative_intensity": null, "raman_active": true, "kinetic_energy": "S 97%", "motion": "stretches Sn–S"}, {"frequency_cm-1": 258, "symmetry": "Bu (⊥ b)", "relative_intensity": 40, "raman_active": false, "kinetic_energy": "S 89%", "motion": "stretches Sn–S"}, {"frequency_cm-1": 263, "symmetry": "Au (∥ b)", "relative_intensity": 23, "raman_active": false, "kinetic_energy": "S 93%", "motion": "stretches Sn–S"}, {"frequency_cm-1": 268, "symmetry": "Ag", "relative_intensity": null, "raman_active": true, "kinetic_energy": "S 81%, Sn 19%", "motion": "stretches Sn–S"}, {"frequency_cm-1": 278, "symmetry": "Au (∥ b)", "relative_intensity": 0, "raman_active": false, "kinetic_energy": "S 88%", "motion": "stretches Sn–S"}, {"frequency_cm-1": 294, "symmetry": "Bg", "relative_intensity": null, "raman_active": true, "kinetic_energy": "S 92%", "motion": "stretches Sn–S"}, {"frequency_cm-1": 301, "symmetry": "Ag", "relative_intensity": null, "raman_active": true, "kinetic_energy": "S 93%", "motion": "stretches Sn–S"}, {"frequency_cm-1": 305, "symmetry": "Bu (⊥ b)", "relative_intensity": 51, "raman_active": false, "kinetic_energy": "S 87%", "motion": "stretches Sn–S"}, {"frequency_cm-1": 317, "symmetry": "Bu (⊥ b)", "relative_intensity": 37, "raman_active": false, "kinetic_energy": "S 81%, Sn 19%", "motion": "stretches Sn–S"}, {"frequency_cm-1": 324, "symmetry": "Bg", "relative_intensity": null, "raman_active": true, "kinetic_energy": "S 96%", "motion": "stretches Sn–S"}, {"frequency_cm-1": 325, "symmetry": "Bu (⊥ b)", "relative_intensity": 55, "raman_active": false, "kinetic_energy": "S 83%, Sn 17%", "motion": "stretches Sn–S"}, {"frequency_cm-1": 328, "symmetry": "Au (∥ b)", "relative_intensity": 4, "raman_active": false, "kinetic_energy": "S 85%, Sn 15%", "motion": "stretches Sn–S"}, {"frequency_cm-1": 332, "symmetry": "Ag", "relative_intensity": null, "raman_active": true, "kinetic_energy": "S 90%", "motion": "stretches Sn–S"}, {"frequency_cm-1": 336, "symmetry": "Au (∥ b)", "relative_intensity": 14, "raman_active": false, "kinetic_energy": "S 71%, Sn 29%", "motion": "stretches Sn–S"}, {"frequency_cm-1": 338, "symmetry": "Bg", "relative_intensity": null, "raman_active": true, "kinetic_energy": "S 85%", "motion": "stretches Sn–S"}, {"frequency_cm-1": 341, "symmetry": "Bg", "relative_intensity": null, "raman_active": true, "kinetic_energy": "S 86%", "motion": "stretches Sn–S"}, {"frequency_cm-1": 350, "symmetry": "Ag", "relative_intensity": null, "raman_active": true, "kinetic_energy": "S 88%", "motion": "stretches Sn–S"}]}, "ground_state": {"method": "r²SCAN+rVV10", "program": "dft", "energy_above_hull_meV_per_atom": 10, "magnetic_order": "none"}, "notes_on_the_results": {"notes": ["The Born charges, as means over directions and each element's atoms, are 2.13 for Tl, 3.80 for Sn and −2.37 for S. A line's dipole needn't follow from the mean Born charges, since their principal values run from 1.64 to 2.63 for Tl, from 2.72 to 4.94 for Sn and from −3.17 to −1.59 for S."]}, "run_times": {"this_property": ["r²SCAN+rVV10 finite-difference Γ-point phonons with their ground state (18 atoms, 36 k-points): 2.2 min on 16 vCPUs (AMD EPYC).", "r²SCAN DFPT permittivity and Born charges with their ground state (18 atoms, 36 k-points, further k-points of its own for the field's response): 65 s on 16 vCPUs (AMD EPYC).", "Together these used 53 vCPU-minutes."]}}